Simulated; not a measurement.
{"formula": "AuTeI", "space_group": "P2_1/c", "property": "orbital make-up of the electronic states", "method": {"name": "r²SCAN+rVV10, with Löwdin's projections of the states", "program": "our DFT code", "known_error": "In our tests on 61 crystals, our DFT code and VASP agreed within 0.05 eV on a centre and 1 point on a share nine times in ten, but another choice of orbitals often changes a share by 10 to 60% of itself, and typically moves a centre by 0.1 eV, or by 0.3 for an early metal's d and 0.7 for a metal's p."}, "notes": ["Our DFT code projects the states on free atoms' orbitals, made orthogonal by Löwdin's method, and our own script averages over energy, so counts and shares are approximate.", "A shell's centre is the mean energy of the middle 80% of its filled states, over all its element's atoms, and its marks are the means around their 10% and 90% points. Its count includes its share of the bonds, so a formally empty shell has one too.", "Energies are from the valence-band top, and states are counted down to −12 eV, or −17 for Te 5s, Te 5p and I 5p. A shell may have gaps between its marks, so its centre is a mean and needn't be a level. Weight in a distant band can pull a mark far out, and the centre too.", "The shares of the highest filled and the lowest empty state are means over any states that are degenerate with them. Those within 0.3 eV can differ, since a flatter band nearby can outweigh that state.", "The rest of the states lies in shells that aren't named, such as most elements' outer s, or in no orbital, as between the atoms. Most metals' empty p shells aren't projected on, so their neighbours' counts and shares take in part of that weight.", "These states are calculated without spin–orbit coupling, which would split Au 5d, I 5p and Te 5p.", "The remaining notes are on the crystal's structure and ground state.", "With spin–orbit coupling a gap in r²SCAN+rVV10 is usually too narrow, so it needn't be nearer the real one than the gap without."], "caution": "The crystal's structure or ground state is in some doubt; see the notes after the results.", "values": {"filled_shells": {"Au 5d": {"electrons_per_atom": 9.5, "centre_eV": -4.17, "lower_mark_eV": -5.6, "upper_mark_eV": -2.4}, "Te 5s": {"electrons_per_atom": 1.9, "centre_eV": -11.15, "lower_mark_eV": -12.4, "upper_mark_eV": -5.9}, "Te 5p": {"electrons_per_atom": 4.1, "centre_eV": -2.86, "lower_mark_eV": -5.7, "upper_mark_eV": -0.5}, "I 5p": {"electrons_per_atom": 5.4, "centre_eV": -1.71, "lower_mark_eV": -4.4, "upper_mark_eV": -0.4}}, "shares_within_0.3_eV_of_the_valence_band_top_percent": {"I 5p": 49, "Te 5p": 40, "Au 5d": 7, "the rest": 3}, "shares_within_0.3_eV_of_the_conduction_band_bottom_percent": {"Te 5p": 59, "I 5p": 17, "Au 5d": 16, "Te 5s": 2, "the rest": 5}, "shares_of_the_highest_filled_state_percent": {"I 5p": 61, "Te 5p": 30, "Au 5d": 5, "Te 5s": 1, "the rest": 4}, "shares_of_the_lowest_empty_state_percent": {"Te 5p": 55, "Au 5d": 19, "I 5p": 18, "Te 5s": 1, "the rest": 7}}, "structure": {"cell": {"a": 7.282, "b": 7.672, "c": 7.309, "beta": 105.5}, "sites": [["Au", "4e", 0.0312, 0.1372, 0.2663], ["Te", "4e", 0.1764, 0.634, 0.9862], ["I", "4e", 0.3214, 0.0899, 0.1063]], "relaxed_in": "r²SCAN+rVV10", "starting_structure": "a measured one from the Crystallography Open Database"}, "ground_state": {"method": "r²SCAN+rVV10", "program": "our DFT code", "energy_above_hull_meV_per_atom": 0, "magnetic_order": "none"}, "notes_on_the_results": {"notes": ["The remaining notes are on the crystal's structure and ground state.", "In our tests on compounds of Rh, Ir, Pd, Pt or Au with oxygen or a halogen, so narrow a gap in r²SCAN+rVV10 was typically 45 to 65% narrower than HSE06's, which may itself be too wide."]}, "run_times": {"this_property": ["Our DFT code, r²SCAN+rVV10 single point with density of states (12 atoms, 4×4×4 k-mesh, 8×8×8 k-mesh for the density of states): 51 s on 16 vCPUs (AMD EPYC)."]}}